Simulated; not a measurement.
{"step": "Hf(N(CH3)2)4(NH3)* → Hf(N(CH3)2)4* + NH3*", "face": "HfN(100)", "about": "Part of a network of reactions for the thermal atomic layer deposition of HfN on itself. The slab was cut from the crystal at rev-vdW-DF2's lattice (a = 4.529 Å), and is 6.9 Å thick, with its lowest 50% of atoms held and Hf and N outermost. In rev-vdW-DF2 it had the lowest surface energy of 6 endings with the film's own formula, of 6 low-index faces that aren't polar, each in its smallest cell. In rev-vdW-DF2's tests of this slab with Cl, CO and an adatom, a finer k-mesh than the energies' moved an energy of adsorption by up to 0.02 eV (1.1%), a wider cell (where the site was the same) by 0.01 eV (0.6%), and more held layers by 0.07 eV (3.0%), where the percentages are of those energies' mean size. Its low work function can bring the program's warning of density in the vacuum, but 7.5 Å more vacuum moved the energies of NH₃, NH₂ and Br by at most 0.001 eV (0.1% of their binding). Vibrations are taken on a rigid slab, so by the reduced mass the stretch of a bond to one of its N, other than H's, can be a quarter or more too low.", "method": "Plane-wave PAW DFT in our DFT code. rev-vdW-DF2 made the structures and vibrations, from starts that learned potentials proposed, and r²SCAN+rVV10, optB88-vdW and RPBE are single points on those structures. optB88-vdW is close kin to rev-vdW-DF2, so their agreement shows little, and RPBE has no dispersion, so it binds large fragments too weakly. A star marks what is adsorbed. Each fragment is alone in its cell on a clean face, where a film that grows is crowded and rough. Energies are electronic, with no zero-point energy unless they say so. The slab is Hf60N60, with its lowest 60 atoms held, in a cell of 1.54 nm² by 27.5 Å, with a dipole correction. Its k-mesh is 2×2 shifted for structures and 3×3 shifted for energies, which are extrapolated from a Gaussian smearing of 0.2 eV. Each energy had a search for lower electronic states. rev-vdW-DF2's also tested for a magnet, and the other methods have spin only where it found one. Wavenumbers are with the slab held still, so by the reduced mass the stretch of a bond to one of its atoms is too low, by up to about half where that atom is much the lighter. Reactants and products are each at their lowest found, and apart, from runs that aren't among those timed here. For a metal complex that any cycle doses, a whole silane, H2, O2, O3 and N2O, that is only among the forms in which it lands from the gas. Atoms count as bonded within 1.22 times the sum of their covalent radii plus 0.1 Å, and hollows of different stacking aren't told apart.", "search": "The learned potential PET-MAD began 18 scans and 40 guesses with the bonds half made, and refined the lowest, which it also tried at 24 other places. Another learned potential climbed from 32 copies of the lowest tops. DFT tried 1 of the lowest paths, and a lower one may exist. Moves between sites and conformers are taken to be faster than the step. One calculator jumped between all these structures, which is the likely cause of any warning on its trajectory's energy.", "known_errors": ["Against 15 barriers of small molecules on Ru, Rh, Ir and NiAl, derived from measurements (three are those of functionals that match molecular beams, one of them RPBE), the mean absolute error was 0.41 eV (46% of the mean size) in rev-vdW-DF2, 0.50 (55%) in r²SCAN+rVV10, 0.35 (39%) in optB88-vdW and 0.16 (18%) in RPBE. On average rev-vdW-DF2 put the 7 from the gas 0.56 eV (77%) too low, the 5 splittings on the surface 0.29 eV (31%) too low and the 3 recombinations 0.28 eV (22%) too high. In rev-vdW-DF2, 29 differences between them of over 0.2 eV (0.87 on average) were 58% off, and 86% had the right sign. So rev-vdW-DF2 missed our pass mark (0.2 eV and 25%, with differences under 50% off and 85% right in sign). RPBE met it. Trends between faces are barely tested. No measured case had a halogen, a precursor or a large ligand, or was on Mo or a silicide.", "In all 26 whole reactions that were checked against tabulated enthalpies (of metal halides, carbonyls and RuO₄), all four methods put the way from the gaseous precursor to the film too far uphill, by a mean 1.6 to 1.9 eV a molecule (47% to 57% of the mean size). Their spread doesn't show this error, and how it's shared among the steps is unknown.", "A random 162 steps were searched again on PET-MAD alone, about three times as hard and from another seed. In rev-vdW-DF2 its top was over 0.1 eV lower (about 14% of a typical barrier) in 24, and that much higher in 11. Only 10 of the lower ones were converged saddles that lead to the products, and those were at most 0.5 eV lower.", "As a test of the program alone, VASP made r²SCAN+rVV10 single points on the same structures for 1099 steps of smaller fragments without spin. Its barriers differed from our DFT code's by a mean 0.004 eV (0.6% of their mean size), and by at most 0.03."], "outcome": "The top is a saddle that was converged on DFT's forces, with a negative curvature along its mode. DFT relaxations from its two sides gave the structures before and after it. Those could stop at 0.05 eV/Å, so either may be a shelf and no true minimum.", "top_above_the_reactants_eV": {"rev-vdW-DF2": 0.4, "r²SCAN+rVV10": 0.41, "optB88-vdW": 0.38, "RPBE": 0.2, "range": "0.21 eV, 60% of their mean size (0.03 eV without RPBE)"}, "reaction_energy_eV": {"rev-vdW-DF2": -0.79, "r²SCAN+rVV10": -0.75, "optB88-vdW": -0.78, "RPBE": -1.0, "range": "0.25 eV, 30% of their mean size (0.04 eV without RPBE)", "signs": "agree"}, "rates": {"about": "By transition-state theory, at kT/h over the highest in free energy of the top and the two sides, with no tunnelling, diffusion or count of equivalent paths. Where two fragments meet, a constant is per site, and is to be multiplied by both coverages. The adsorbate's atoms vibrate harmonically on a rigid slab, with imaginary modes and those under 50 cm⁻¹ raised to that, which understates the entropy of what is loosely bound.", "°C": [200, 300, 400], "forward": {"rev-vdW-DF2_zero_point_change_to_the_top_eV": -0.07, "rev-vdW-DF2_prefactor_over_the_top_at_300_°C_per_s": "8.0e+13", "log10_rate_constant_per_s": {"rev-vdW-DF2": [10.3, 11.0, 11.5], "r²SCAN+rVV10": [10.2, 11.0, 11.5], "optB88-vdW": [10.6, 11.2, 11.7], "RPBE": [12.4, 12.8, 13.0], "range": [2.2, 1.8, 1.5], "range_without_RPBE": [0.4, 0.2, 0.2]}}, "backward": {"rev-vdW-DF2_zero_point_change_to_the_top_eV": -0.02, "rev-vdW-DF2_prefactor_over_the_top_at_300_°C_per_s": "1.7e+12", "log10_rate_constant_per_s": {"rev-vdW-DF2": [-0.3, 1.9, 3.5], "r²SCAN+rVV10": [0.1, 2.2, 3.7], "optB88-vdW": [0.0, 2.2, 3.7], "RPBE": [-0.4, 1.9, 3.4], "range": [0.5, 0.3, 0.3], "range_without_RPBE": [0.4, 0.3, 0.2]}}}, "in_rev-vdW-DF2": {"apart": {"Hf(N(CH3)2)4(NH3)*": "Hf to 4 Hf and 1 N; N to 1 Hf (×3)", "Hf(N(CH3)2)4*": "Hf to 4 Hf and 1 N; N to 1 Hf (×3)", "NH3*": "N to 1 Hf"}, "along_the_path": {"before": {"eV_against_the_top_on_the_structures_mesh": -0.36, "parting_Hf1–N38_Å": 2.42, "bonded": "Hf to 4 Hf and 1 N; N to 1 Hf (×3)"}, "top": {"eV_against_the_top_on_the_structures_mesh": 0.0, "parting_Hf1–N38_Å": 3.48, "bonded": "Hf to 4 Hf and 1 N; N to 1 Hf (×3)"}, "after": {"eV_against_the_top_on_the_structures_mesh": -0.2, "parting_Hf1–N38_Å": 5.27, "bonded": "Hf to 4 Hf and 1 N; N to 1 Hf (×3)"}}, "at_the_top": {"bonds_to_the_slab_Å": {"Hf1–N(s)": [2.2], "Hf1–Hf(s)": [3.21, 3.24, 3.26, 3.32], "N6–Hf(s)": [2.29], "N15–Hf(s)": [2.31], "N24–Hf(s)": [2.29]}, "own_bonds_Å": {"Hf1–N6": 2.5, "C2–N6": 1.48, "N6–C7": 1.47, "Hf1–N15": 2.37, "C11–N15": 1.47, "N15–C16": 1.47, "Hf1–N24": 2.35, "C20–N24": 1.47, "N24–C25": 1.47, "Hf1–N33": 2.1, "C29–N33": 1.45, "N33–C34": 1.45}, "bader_charge_e": -0.79, "bader_charges_e": {"Hf1": 2.0, "C2": 0.32, "N6": -1.19, "C7": 0.33, "C11": 0.32, "N15": -1.2, "C16": 0.32, "C20": 0.3, "N24": -1.21, "C25": 0.29, "C29": 0.34, "N33": -1.15, "C34": 0.34, "N38": -1.01}, "work_function_eV": {"clean": 2.87, "with_it": 2.3}, "d_band_centre_of_the_bonded_atoms_when_clean_eV": 1.44, "largest_move_of_a_slab_atom_Å": 0.16, "wavenumbers_cm-1": "76i 51 53 60 64 75 82 103 111 120 128 146 150 158 167 176 183 189 204 213 216 226 231 234 238 244 246 258 261 269 280 288 326 339 348 364 367 401 407 422 431 503 507 538 557 886 892 909 929 1002 1004 1010 1040 1048 1050 1054 1061 1062 1069 1078 1089 1107 1109 1111 1115 1126 1173 1175 1188 1217 1349 1352 1363 1378 1381 1387 1393 1398 1403 1408 1410 1415 1417 1421 1425 1429 1431 1438 1438 1444 1450 1465 1471 1480 1611 1611 2652 2732 2801 2815 2819 2821 2826 2856 2857 2859 2871 2874 2898 2906 2907 2920 2932 2933 2953 2987 3064 3074 3100 3166 3355 3471 3476", "structure_Å": "Hf1 0.00 0.00 2.30; C2 1.13 3.43 2.84; H3 2.03 4.07 2.72; H4 0.31 3.95 2.33; H5 0.88 3.41 3.92; N6 1.38 2.08 2.30; C7 2.75 1.79 2.75; H8 3.47 2.53 2.31; H9 2.86 1.91 3.84; H10 3.07 0.78 2.46; C11 -0.21 -3.12 2.85; H12 0.80 -2.99 2.46; H13 -0.17 -3.11 3.96; H14 -0.56 -4.14 2.55; N15 -1.12 -2.09 2.32; C16 -2.44 -2.48 2.85; H17 -3.26 -1.96 2.35; H18 -2.60 -3.56 2.69; H19 -2.54 -2.29 3.93; C20 -1.94 2.53 2.93; H21 -1.79 2.45 4.03; H22 -2.89 3.08 2.77; H23 -1.14 3.13 2.50; N24 -2.01 1.21 2.29; C25 -3.29 0.65 2.77; H26 -3.52 -0.29 2.28; H27 -4.11 1.37 2.56; H28 -3.27 0.49 3.87; C29 1.46 -0.04 4.97; H30 1.22 -0.75 5.79; H31 2.47 0.37 5.20; H32 0.74 0.79 5.01; N33 1.44 -0.69 3.67; C34 2.56 -1.60 3.58; H35 2.63 -2.08 2.59; H36 2.50 -2.42 4.34; H37 3.53 -1.08 3.75; N38 -1.51 -0.42 5.41; H39 -1.21 0.10 6.24; H40 -2.48 -0.71 5.59; H41 -0.95 -1.28 5.38; Hf(s) -1.94 1.20 0.00; Hf(s) 1.22 1.97 0.01; Hf(s) -1.13 -1.96 0.01; Hf(s) 2.01 -1.17 -0.06; N(s) 0.01 0.03 0.10"}}, "notes": ["Whatever has over nine atoms other than H is in a wider cell than the rest. Each energy is taken against its own cell's clean slab."], "run_times": ["a search for a fragment's poses with the learned potential PET-MAD (161 atoms): 2,669 s on 16 vCPUs (Intel Xeon).", "a search for a step's saddles with the learned potential PET-MAD (161 atoms): 4,258 s on 16 vCPUs (AMD EPYC).", "rev-vdW-DF2 search for a saddle and its ends in our DFT code, with the learned potential PET-MAD choosing the steps (161 atoms): 2,285 s on 16 vCPUs (AMD EPYC).", "rev-vdW-DF2 relaxation of a slab in our DFT code (120 atoms): 125 s on 16 vCPUs (AMD EPYC).", "a run of our DFT code that needed more memory, 2 runs (120 to 161 atoms): 323 to 345 s each on 16 vCPUs (AMD EPYC, Intel Xeon).", "rev-vdW-DF2 single point on a slab in our DFT code, with a search for lower electronic states, 2 runs (120 to 161 atoms): 996 to 1,102 s each on 32 vCPUs (Intel Xeon).", "r²SCAN+rVV10 single point on a slab in our DFT code, with a search for lower electronic states, 2 runs (120 to 161 atoms): 516 to 994 s each on 16 vCPUs (AMD EPYC, Intel Xeon).", "optB88-vdW single point on a slab in our DFT code, with a search for lower electronic states, 2 runs (120 to 161 atoms): 247 to 323 s each on 16 vCPUs (AMD EPYC, Intel Xeon).", "RPBE single point on a slab in our DFT code, with a search for lower electronic states, 2 runs (120 to 161 atoms): 226 to 258 s each on 16 vCPUs (AMD EPYC, Intel Xeon).", "rev-vdW-DF2 single point on a slab in our DFT code, with a search for lower electronic states (120 atoms): 122 s on 16 vCPUs (AMD EPYC).", "searches for saddles and their ends with a learned potential, and not DFT (161 atoms): 45 s on one shared H100.", "rev-vdW-DF2 force constants of an adsorbate by finite differences in our DFT code, 7 runs (161 atoms): 1,615 to 6,400 s each on 16 vCPUs (AMD EPYC, Intel Xeon)."]}